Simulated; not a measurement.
{"material": "perovskite SrHfO₃ with 1 Sc for Hf and 1 Nb for Hf in 8 formula units, in the lowest arrangement found, stress-free", "wanted": "its permittivity, soft modes and gap, as a capacitor's dielectric", "series": ["perovskite SrMO₃ with 1 Sc for M and 1 Nb for M in 8 formula units, in the lowest arrangement found, stress-free: M changes", "perovskite SrHfO₃ with 1 M for Hf and 1 Nb for Hf in 8 formula units, in the lowest arrangement found, stress-free: M changes", "perovskite SrHfO₃ with 1 Sc for Hf and 1 M for Hf in 8 formula units, in the lowest arrangement found, stress-free: M changes", "perovskite SrHfO₃ with 1 Sc for Hf in 8 formula units, made neutral, in the lowest arrangement found, stress-free: what makes it neutral changes", "perovskite AHfO₃ with 1 Sc for Hf and 1 Nb for Hf in 8 formula units, in the lowest arrangement found, stress-free: A changes"], "method": "Plane-wave PAW DFT in VASP 6.6.1 (a patched build, r10), at 0 K and without spin, in a neutral periodic cell, Sr₈Hf₆ScNbO₂₄. It has a cutoff of 600 eV, mostly the GW potentials, a correction for Pulay stress, and 8 k-points, moved a quarter of a step off Γ. The learned potential PET-MAD relaxed all 3 distinct arrangements of the added and missing atoms. It then searched for distortions from 40 shaken starts, and PBEsol relaxed its lowest 3 minima and went on from the lowest. As the cell repeats, its added Nb and Sc atoms form endless rows of sites under 4 Å apart. Each functional relaxed the atoms and the lattice itself, and went on downhill wherever a vibration at Γ was unstable, alone or with a strain, whose stiffness was taken from the learned potential. So only distortions with this cell's period were tried. Force constants are by central differences: along all 117 directions in PBEsol, and along the soft and polar ones (20 in r²SCAN+rVV10 and 21 in the LDA) in the others, with PBEsol's between the rest. Optical permittivities and Born charges are by perturbation theory, which VASP doesn't have for meta-GGAs. So each permittivity that is labelled r²SCAN+rVV10 has that functional's structure and forces, but PBEsol's optical part and Born charges on that structure. For fields of 1 MV/cm, the atoms are relaxed at fixed strain under the field's forces on their zero-field Born charges, with the symmetry that the field leaves. Gaps are on a finer mesh through Γ. A hybrid's is for the r²SCAN+rVV10 structure, as PBEsol's gap there plus the hybrid's change from it on a coarse mesh. The dielectric-dependent hybrid is PBE0 with its share of exact exchange set to 1 over PBEsol's mean optical permittivity there.", "definitions": "Permittivities are relative and at fixed strain, for one domain with classical ions at 0 K, and have no part from moving walls, hopping defects or carriers. a, b and c are the conventional axes of the ideal perovskite structure, as this cell deforms them. Where it shears them, values along a, b and c are along the three perpendicular directions that lie nearest to them. A mean is a third of the trace. A numerical range is for every force constant being 0.1 eV/Å² stiffer or softer, and a permittivity is given as over a value where a direction that carries a dipole is too flat to resolve. The permittivity between two fields is the change in electric displacement over the change in field, each applied to the relaxed cell. An axis's soft mode is the lowest transverse vibration that gives at least a tenth of the ions' permittivity along it, or else the one that gives most. Where several give about a tenth, a slight change in the forces can change which that is. A negative frequency is an imaginary one. A polar distortion is one that allows a polarisation which the ions on their ideal sites wouldn't, and may be only a dopant's off-centring. Shifts are from the nearest ideal sites, less the anions' mean shift. Their polarisation has no part from the electrons, and includes that of the atoms that move around a dopant or vacancy, which isn't ferroelectricity. Space groups hold within 0.012 Å, and coordinations are Hoppe's effective ones. A cell's framework is the bonds of the cations on Hf's sites, up to 1.3 times each one's mean length. The cell counts as its phase while it keeps most of the ideal framework's bonds, gains few others, and keeps roughly its shape, so it may be tilted, distorted, or rebuilt around a dopant.", "known_errors": ["Against measurements, where the first method is judged by marks that were set beforehand. In these checks alone, a cell with any polar distortion counts as having a 1/ε of 0, since none of the measured crystals is ferroelectric.", "1/ε of zirconates, hafnates, scandates and like perovskites at room temperature, in r²SCAN+rVV10, PBEsol and the LDA: 22 values are off by a mean 10%, 13% and 11%, or with signs −2.5%, −8% and −2.3% (mark 20%). That passes.", "1/ε between undoped oxides or their axes, in r²SCAN+rVV10, PBEsol and the LDA: 20 changes are off by 23%, 24% and 26% of their mean size (mark 50%); the sign is right in 20, 20 and 20 of 20 (mark 80%). That passes. Scored again afterwards, with each polar cell's own permittivity: 20 changes are off by 24%, 26% and 26% of their mean size; the sign is right in 20, 19 and 20 of 20.", "1/ε with doping or alloying, in rutile, perovskites and MgO, where Al in rutile has only a sign, in r²SCAN+rVV10, PBEsol and the LDA: 7 changes are off by 132%, 122% and 136% of their mean size (mark 50%); the sign is right in 8, 5 and 7 of 10 (mark 80%). That misses. Scored again afterwards, with each polar cell's own permittivity: 7 changes are off by 62%, 72% and 63% of their mean size; the sign is right in 8, 6 and 7 of 10.", "The permittivity in a field has no check against measurements for such oxides.", "Undoped oxides' soft modes at room temperature, in r²SCAN+rVV10, PBEsol and the LDA: 11 values are off by a mean 17%, 27% and 15%, or with signs −14%, −27% and −9% (mark 15%). That misses.", "Undoped oxides' lattice constants at room temperature, in r²SCAN+rVV10, PBEsol and the LDA: 12 values are off by a mean 0.2%, 0.3% and 1.2%, or with signs −0.2%, −0.3% and −1.2% (mark 0.5%). That passes.", "Undoped oxides' optical permittivity, which for the first method is PBEsol's on its structure, in r²SCAN+rVV10, PBEsol and the LDA: 7 values are off by a mean 15%, 16% and 15%, or with signs 15%, 16% and 15% (mark 10%). That misses.", "Undoped oxides' gaps, mostly optical ones, in HSE06, the dielectric-dependent hybrid, r²SCAN+rVV10, PBEsol and the LDA: 18 values are off by a mean 8%, 6%, 29%, 42% and 40%, or with signs −2.6%, 3.0%, −29%, −42% and −40% (mark 10%); 11 changes are off by 38%, 20%, 38%, 48% and 43% of their mean size (mark 50%); the sign is right in 10, 11, 10, 9 and 10 of 11 (mark 80%). That passes.", "A ferroelectric cell's permittivity is that of one frozen domain. So a dopant or strain that makes it more polar can lower it here, and yet raise it at room temperature, by bringing the Curie point nearer. No such permittivity has a check against measurements.", "A finer k-mesh moved a soft mode's force constant by up to 0.1 eV/Å² in rutile, anatase and SrTiO₃, which is about 3% of a permittivity of 100, and 30% of one of 1,000. Equivalent axes can differ by as much. Four cases were repeated whole on finer meshes, which moved their gaps by under 1%.", "In the first 63 repeats in Quantum ESPRESSO, with other potentials, PBEsol's 1/ε differed by a median 3%. Soft crystals differed more: KTaO₃'s permittivity was about 330 here and 2,500 there, and BaO's 109 and 75.", "A doped cell is one arrangement, and not an average over them. So the arrangement, and the cell's shape, can decide the sign of a change, and of a trend with the share.", "The learned potential slightly favours polar forms. Of the first 135 cells that were searched again from another seed, two ended lower, by 1 and 4 meV per formula unit. "], "static_permittivity_along_a_b_c": {"r²SCAN+rVV10": [33.8, 30.1, 34.3], "PBEsol": [36.6, 33.5, 37.3], "LDA": [32.3, 30.8, 33.0]}, "mean_static_permittivity": {"r²SCAN+rVV10": 32.7, "PBEsol": 35.8, "LDA": 32.0}, "principal_static_permittivities": {"r²SCAN+rVV10": [29.9, 31.4, 36.9], "PBEsol": [33.2, 34.7, 39.5], "LDA": [30.3, 31.1, 34.6]}, "optical_permittivity_along_a_b_c": {"PBEsol on the r²SCAN+rVV10 structure": [4.6, 4.56, 4.59], "PBEsol": [4.6, 4.56, 4.59], "LDA": [4.62, 4.58, 4.61]}, "along c (the most polarisable axis in PBEsol)": {"static_permittivity's_numerical_range": {"r²SCAN+rVV10": [33.5, 35.3], "PBEsol": [36.3, 38.4], "LDA": [32.2, 33.8]}, "permittivity_between_fields_of_±1_MV_per_cm": {"r²SCAN+rVV10": 34.3, "PBEsol": 37.1, "LDA": 32.8}, "polarisation_gained_in_each_field_uC_per_cm2": {"r²SCAN+rVV10": [2.95, 2.95], "PBEsol": [3.19, 3.19], "LDA": [2.82, 2.82]}, "energy_stored_in_each_field_J_per_cm3": {"r²SCAN+rVV10": [1.47, 1.47], "PBEsol": [1.59, 1.59], "LDA": [1.41, 1.41]}}, "soft_mode_along_a_b_c_per_cm": {"r²SCAN+rVV10": [138, 129, 138], "PBEsol": [179, 120, 100], "LDA": [144, 147, 144]}, "its_share_of_the_ions'_permittivity": {"r²SCAN+rVV10": [0.11, 0.12, 0.13], "PBEsol": [0.1, 0.12, 0.11], "LDA": [0.08, 0.15, 0.13]}, "the_cell's_lowest_and_highest_optical_vibration_per_cm": {"PBEsol": [67, 810]}, "gap_eV": {"r²SCAN+rVV10": 3.51, "PBEsol": 3.07, "LDA": 3.05, "HSE06": 4.6, "dielectric-dependent hybrid": 5.07}, "dielectric-dependent_hybrid's_share_of_exact_exchange": 0.218, "space_group": {"r²SCAN+rVV10": "P-1", "PBEsol": "P-1", "LDA": "P-1"}, "a_b_c_A": {"r²SCAN+rVV10": [4.065, 4.06, 4.064], "PBEsol": [4.061, 4.054, 4.059], "LDA": [4.026, 4.018, 4.024]}, "angles_deg": {"r²SCAN+rVV10": [90.0, 90.2, 90.0], "PBEsol": [90.0, 90.4, 90.0], "LDA": [90.0, 90.4, 90.0]}, "volume_per_formula_unit_A3": {"r²SCAN+rVV10": 67.07, "PBEsol": 66.82, "LDA": 65.1}, "mean_polar_shift_of_Hf_along_a_b_c_A": {"r²SCAN+rVV10": [0.0, 0.0, 0.0], "PBEsol": [0.0, 0.0, 0.0], "LDA": [0.0, 0.0, 0.0]}, "mean_angle_at_the_anions_that_join_octahedra_deg": {"r²SCAN+rVV10": 158.3, "PBEsol": 157.2, "LDA": 156.3}, "what_explains_them_in_r²SCAN+rVV10": {"by_element": {"Sr": {"mean_bond_A": 2.691, "shortest_bond_A": 2.5, "coordination": 8.4, "largest_shift_A": 0.18, "mean_PBEsol_born_charge_along_a_b_c_e": [2.53, 2.49, 2.52]}, "Hf": {"mean_bond_A": 2.075, "shortest_bond_A": 2.055, "coordination": 6.0, "largest_shift_A": 0.0, "mean_PBEsol_born_charge_along_a_b_c_e": [5.81, 5.73, 5.83]}, "Nb": {"mean_bond_A": 1.995, "shortest_bond_A": 1.965, "coordination": 6.0, "largest_shift_A": 0.0, "mean_PBEsol_born_charge_along_a_b_c_e": [7.16, 6.9, 7.03]}, "Sc": {"mean_bond_A": 2.096, "shortest_bond_A": 2.074, "coordination": 5.9, "largest_shift_A": 0.0, "mean_PBEsol_born_charge_along_a_b_c_e": [4.54, 4.72, 4.47]}, "O": {"largest_shift_A": 0.45, "mean_PBEsol_born_charge_along_a_b_c_e": [-2.78, -2.75, -2.78]}}, "framework's_bonds": {"ideal": 48, "lost": 0, "new": 0}, "valence_edge": {"over_the_mean_potential_at_the_oxygen_cores_eV": 121.71, "elements'_shares": {"O": 0.94}}, "conduction_edge": {"over_the_mean_potential_at_the_oxygen_cores_eV": 125.22, "elements'_shares": {"Nb": 0.61, "Hf": 0.23, "O": 0.14}}}, "changes": {"from": "perovskite SrHfO₃, stress-free", "1000 over the mean static permittivity": {"r²SCAN+rVV10": -5.9, "PBEsol": -5.4, "LDA": -4.8, "methods_agree_on_the_sign": "yes"}, "the permittivity between fields of ±1 MV/cm along the most polarisable axis": {"r²SCAN+rVV10": 6.2, "PBEsol": 5.7, "LDA": 3.6, "methods_agree_on_the_sign": "yes"}, "the gap, in eV": {"r²SCAN+rVV10": -1.27, "PBEsol": -1.11, "LDA": -1.09, "HSE06": -1.26, "dielectric-dependent hybrid": -1.32, "methods_agree_on_the_sign": "yes"}}, "r²SCAN+rVV10_structure": {"cell_A": [[8.13, -0.002, -0.014], [-0.002, 8.12, 0.001], [-0.014, 0.001, 8.127]], "fractional_positions": {"Sr": "0.9861 0.9952 0.0076; 0.9943 0.9932 0.5174; 0.0174 0.5065 0.9873; 0.0127 0.5044 0.4871; 0.4873 0.9956 0.0129; 0.4826 0.9935 0.5127; 0.5057 0.5068 0.9826; 0.5139 0.5048 0.4924", "Hf": "0.2500 0.2500 0.2500; 0.2500 0.7500 0.2500; 0.7500 0.2500 0.2500; 0.7500 0.2500 0.7500; 0.7500 0.7500 0.2500; 0.7500 0.7500 0.7500", "Nb": "0.2500 0.2500 0.7500", "Sc": "0.2500 0.7500 0.7500", "O": "0.2796 0.2818 0.9938; 0.0010 0.2907 0.2191; 0.2187 0.0016 0.2114; 0.2204 0.2182 0.5062; 0.0061 0.2190 0.7794; 0.2838 0.0116 0.7747; 0.2823 0.7172 0.0012; 0.9995 0.7111 0.2178; 0.2813 0.4984 0.2886; 0.2177 0.7828 0.4988; 0.9989 0.7811 0.7819; 0.2162 0.4884 0.7253; 0.7201 0.2088 0.9989; 0.4990 0.2093 0.2809; 0.7961 0.0002 0.2798; 0.7799 0.2912 0.5011; 0.4939 0.2810 0.7206; 0.7267 0.0015 0.7054; 0.7180 0.7890 0.0004; 0.5005 0.7889 0.2822; 0.7039 0.4998 0.2202; 0.7820 0.7110 0.4996; 0.5011 0.7189 0.7181; 0.7733 0.4985 0.7946"}}, "run_times": ["a search with the learned potential PET-MAD (40 atoms): 274 s on 16 vCPUs (AMD EPYC).", "PBEsol relaxation in VASP, 4 runs (40 atoms): 337 to 750 s each on 32 vCPUs (AMD EPYC).", "PBEsol forces on displaced atoms in VASP, 8 runs (40 atoms): 1,402 to 2,441 s each on 32 vCPUs (AMD EPYC, Intel Xeon).", "r²SCAN+rVV10 relaxation in VASP (40 atoms): 894 s on 32 vCPUs (AMD EPYC).", "PBEsol permittivity and Born charges by perturbation theory in VASP, 2 runs (40 atoms): 1,282 to 1,884 s each on 32 vCPUs (AMD EPYC).", "r²SCAN+rVV10 forces on displaced atoms in VASP, 7 runs (40 atoms): 740 to 1,204 s each on 32 vCPUs (AMD EPYC, Intel Xeon).", "r²SCAN+rVV10 relaxation under constant forces in VASP (40 atoms): 1,471 s on 32 vCPUs (AMD EPYC).", "r²SCAN+rVV10 levels on a fine mesh in VASP (40 atoms): 944 s on 32 vCPUs (AMD EPYC).", "PBEsol relaxation under constant forces in VASP (40 atoms): 401 s on 32 vCPUs (AMD EPYC).", "PBEsol levels on a fine mesh in VASP, 2 runs (40 atoms): 781 to 790 s each on 32 vCPUs (AMD EPYC).", "LDA relaxation in VASP (40 atoms): 585 s on 32 vCPUs (AMD EPYC).", "LDA forces on displaced atoms in VASP, 4 runs (40 atoms): 258 to 1,375 s each on 32 vCPUs (AMD EPYC).", "LDA permittivity and Born charges by perturbation theory in VASP (40 atoms): 1,412 s on 32 vCPUs (AMD EPYC).", "LDA relaxation under constant forces in VASP (40 atoms): 299 s on 32 vCPUs (Intel Xeon).", "LDA levels on a fine mesh in VASP (40 atoms): 812 s on 32 vCPUs (AMD EPYC).", "HSE06 single point in VASP (40 atoms): 2,053 s on 32 vCPUs (AMD EPYC).", "dielectric-dependent hybrid single point in VASP (40 atoms): 1,615 s on 32 vCPUs (AMD EPYC)."]}